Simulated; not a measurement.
{"formula": "BaPtSb", "space_group": "P6_3/mmc", "property": "orbital make-up of the electronic states", "method": {"name": "r²SCAN+rVV10, with Löwdin's projections of the states", "program": "our DFT code", "known_error": "In our tests on 61 crystals, our DFT code and VASP agreed within 0.05 eV on a centre and 1 point on a share nine times in ten, but another choice of orbitals often changes a share by 10 to 60% of itself, and typically moves a centre by 0.1 eV, or by 0.3 for an early metal's d and 0.7 for a metal's p."}, "notes": ["Our DFT code projects the states on free atoms' orbitals, made orthogonal by Löwdin's method, and our own script averages over energy, so counts and shares are approximate.", "A shell's centre is the mean energy of the middle 80% of its filled states, over all its element's atoms, and its marks are the means around their 10% and 90% points. Its count includes its share of the bonds, so a formally empty shell has one too.", "Energies are from the Fermi level, and states are counted down to −12 eV, or −17 for Ba 5p, Sb 5s and Sb 5p. A shell may have gaps between its marks, so its centre is a mean and needn't be a level. Weight in a distant band can pull a mark far out, and the centre too.", "Densities of states are of both spins, and are converged to about 5%, except beside narrow peaks and in dips. Those at the Fermi level are averaged over about 0.1 eV, so beside a steep edge they take in its tail.", "The rest of the states lies in shells that aren't named, such as most elements' outer s, or in no orbital, as between the atoms. Most metals' empty p shells aren't projected on, so their neighbours' counts and shares take in part of that weight.", "The empty d shell of Ba is projected on for the shares, and not for the counts.", "The d shell of Ba is wide enough to take in part of the neighbours' states, so its weight at the Fermi level can be too high.", "These states are calculated without spin–orbit coupling, which would split Ba 5p, Pt 5d and Sb 5p."], "values": {"filled_shells": {"Ba 5p": {"electrons_per_atom": 6.0, "centre_eV": -13.24, "lower_mark_eV": -13.5, "upper_mark_eV": -12.7}, "Pt 5d": {"electrons_per_atom": 9.3, "centre_eV": -2.71, "lower_mark_eV": -4.2, "upper_mark_eV": -1.2}, "Sb 5s": {"electrons_per_atom": 1.7, "centre_eV": -9.31, "lower_mark_eV": -10.2, "upper_mark_eV": -4.9}, "Sb 5p": {"electrons_per_atom": 4.1, "centre_eV": -2.53, "lower_mark_eV": -4.8, "upper_mark_eV": -0.2}}, "states_at_the_fermi_level_per_eV_per_atom": 0.9, "mean_states_per_eV_per_atom_in_ranges_from_the_fermi_level": {"−1.5 to 0 eV": 0.73, "−0.3 to 0 eV": 1.14, "0 to 0.3 eV": 0.43, "0 to 1.5 eV": 0.33}, "shares_at_the_fermi_level_percent": {"Sb 5p": 46, "Pt 5d": 30, "Ba 5d": 17, "Sb 5s": 1, "the rest": 6}, "states_at_the_fermi_level_per_eV_per_atom_of_its_element": {"Ba 5d": 0.45, "Pt 5d": 0.81, "Sb 5s": 0.029, "Sb 5p": 1.24}}, "structure": {"cell": {"a": 4.552, "c": 9.817}, "sites": [["Ba", "2a", 0, 0, 0], ["Pt", "2c", "1/3", "2/3", 0.25], ["Sb", "2d", "1/3", "2/3", 0.75]], "relaxed_in": "r²SCAN+rVV10", "starting_structure": "a calculated one from the Alexandria database"}, "ground_state": {"method": "r²SCAN+rVV10", "program": "our DFT code", "energy_above_hull_meV_per_atom": 7, "magnetic_order": "none"}, "notes_on_the_results": {"notes": ["Within 1.5 eV of the Fermi level the density of states, per eV and atom and averaged over about 0.1 eV, is highest (1.16) at −0.20 eV. It stays above half of that from −0.38 to +0.08 eV. Within 1.5 eV of the Fermi level it is lowest (0.18) at +0.65 eV.", "The remaining notes are on the crystal's structure and ground state.", "The crystal lies 7 meV per atom above another structure of this formula, one from the Materials Project in space group P-6m2."]}, "run_times": {"this_property": ["Our DFT code, r²SCAN+rVV10 single point with density of states, 2 runs (6 atoms, 324 k-points, 2,023-point k-mesh for the density of states): 12 to 20 s each on 16 vCPUs (Intel Xeon).", "Of these, the runs added for the analysis of the shells (methods run: r²SCAN+rVV10) used 3.2 vCPU-minutes.", "Of these, the runs added for the analysis of the Fermi level (methods run: r²SCAN+rVV10) used 5.3 vCPU-minutes.", "A calculation may also rest on runs that weren't added for it."]}}